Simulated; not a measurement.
{"series": "A radical breaks one of a surface atom's bonds (the etchant: X; the surface: Ge(100)-(2×1), with one H on each dimer atom; the site: 1; the bond: to *Ge (a back bond); the atom's end groups: X; the atom's bonds to the solid: 3; the atom that the radical attacks: the reacting one)", "what_changes": "the halogen X", "about": "These values are gathered from the members' own records, and the series may have further members that aren't given here. A pair of members is compared in the methods that have both. The methods disagree on it if two put it in opposite orders, each by more than any stated margin, and it's otherwise too close to tell if one is within that margin. Signs are counted likewise. A percentage is null where the mean size is within the margin. Agreement between methods doesn't show that they're right.", "quantities": [{"quantity": "the reaction energy, in eV", "methods_and_checks": [{"for": ["F"], "about": "Plane-wave PAW DFT on slabs in the DFT code, with no zero-point terms. A learned potential proposed the structures, r²SCAN+rVV10 converged them, and any other method is a single point on those. For five abstractions of H from silanes and germane by H or Br atoms in the gas, whose measured activation energies are 0.03 to 0.22 eV, r²SCAN+rVV10 and HSE06-D3(BJ) gave no barrier, and CCSD(T) on r²SCAN+rVV10's paths was 67% too low, so all missed our mark. The highest step of one atom's removal didn't predict the measured activation energies of eight whole etches of Si and SiO₂, and missed our mark. Three of those, all by halogens or their atoms, had a stage for which no path to a stable product was found, and the other five were off by 0.8 eV on average (about 80%). RPBE has no dispersion term, so can put a state that dispersion binds, as it does a large adsorbed molecule, far too high. The methods' agreement is therefore also counted without it."}, {"for": ["Cl"], "about": "Plane-wave PAW DFT on slabs in the DFT code, with no zero-point terms. A learned potential proposed the structures, r²SCAN+rVV10 converged them, and any other method is a single point on those. For five abstractions of H from silanes and germane by H or Br atoms in the gas, whose measured activation energies are 0.03 to 0.22 eV, r²SCAN+rVV10 and HSE06-D3(BJ) gave no barrier, and CCSD(T) on r²SCAN+rVV10's paths was 67% too low, so all missed our mark. The highest step of one atom's removal didn't predict the measured activation energies of eight whole etches of Si and SiO₂, and missed our mark. Three of those, all by halogens or their atoms, had a stage for which no path to a stable product was found, and the other five were off by 0.8 eV on average (about 80%). RPBE has no dispersion term, so can put a state that dispersion binds, as it does a large adsorbed molecule, far too high. The methods' agreement is therefore also counted without it. A value “on a cluster” is a hybrid's on the slab, corrected to the named method on a cluster that is cut from it, and so isn't independent of that hybrid's."}], "members": [{"member": "F", "note": "Its own record lists a doubt. One of its states has partly filled levels, and so no true spin state. It's to the lowest product found.", "r²SCAN+rVV10": -3.17, "HSE06-D3(BJ)": -2.89, "rev-vdW-DF2": -3.47, "RPBE": -2.99}, {"member": "Cl", "note": "Its own record lists a doubt. One of its states has partly filled levels, and so no true spin state.", "r²SCAN+rVV10": -1.64, "HSE06-D3(BJ)": -1.55, "rev-vdW-DF2": -1.76, "RPBE": -1.26, "ωB97M-V on a cluster": -1.53}], "agreement": {"margin": 0.03, "all methods but RPBE and ωB97M-V on a cluster": {"on_each_member's_sign": {"agree": 2, "disagree": 0}, "on_each_pair's_order": {"agree": 1, "disagree": 0}}, "all methods": {"on_each_member's_sign": {"agree": 2, "disagree": 0}, "on_each_pair's_order": {"agree": 1, "disagree": 0}}, "HSE06-D3(BJ) against r²SCAN+rVV10": {"on_each_member's_sign": {"agree": 2, "disagree": 0}, "on_each_pair's_order": {"agree": 1, "disagree": 0}, "mean_difference": 0.185, "mean_absolute_difference_as_percent_of_the_mean_size": 7.7, "mean_absolute_difference_in_changes_between_members_as_percent_of_their_mean_size": 12.4}, "rev-vdW-DF2 against r²SCAN+rVV10": {"on_each_member's_sign": {"agree": 2, "disagree": 0}, "on_each_pair's_order": {"agree": 1, "disagree": 0}, "mean_difference": -0.21, "mean_absolute_difference_as_percent_of_the_mean_size": 8.7, "mean_absolute_difference_in_changes_between_members_as_percent_of_their_mean_size": 11.8}, "RPBE against r²SCAN+rVV10": {"on_each_member's_sign": {"agree": 2, "disagree": 0}, "on_each_pair's_order": {"agree": 1, "disagree": 0}, "mean_difference": 0.28, "mean_absolute_difference_as_percent_of_the_mean_size": 11.6, "mean_absolute_difference_in_changes_between_members_as_percent_of_their_mean_size": 13.1}}}]}